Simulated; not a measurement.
{"formula": "Y6MnTe2", "space_group": "P-62m", "property": "Bader charges", "method": {"name": "r²SCAN+rVV10, with Bader's analysis of the density", "program": "our DFT code", "known_error": "In our tests on over 100 crystals, our DFT code's and VASP's mean charges of an element differed by 0.01 e in the median, and by about 0.3 e at most, in perchlorates, where our DFT code's match a calculation with all the electrons."}, "notes": ["Sites are numbered by element in the order of the structure's list, and are given only where an element's atoms differ by 0.05 e or more.", "A Bader charge is not an oxidation state: in a salt it's usually smaller, and in an alloy it also counts how the atoms share the space.", "Our own script averages the atoms' charges, and gives any maximum of the density on a bond between two like atoms of a non-metal or metalloid to those atoms.", "Electrons between the atoms, as in an electride, count as an atom's unless the density has a maximum there.", "The values leave out spin–orbit coupling.", "The remaining notes are on the crystal's structure and ground state.", "r²SCAN+rVV10 can give a metal moments that are too large, or that the real one lacks, and can choose the wrong order."], "values": {"mean_charges_e": {"Y": 1.07, "Mn": -2.79, "Te": -1.83}, "charges_of_unlike_sites_e": {"Y1": 1.1, "Y2": 1.05}, "mean_basin_volumes_Å3": {"Y": 21.4, "Mn": 37.8, "Te": 40.5}}, "structure": {"cell": {"a": 8.266, "c": 4.18}, "sites": [["Y", "3f", 0.3978, 0, 0], ["Y", "3g", 0.758, 0, 0.5], ["Mn", "1a", 0, 0, 0], ["Te", "2d", "1/3", "2/3", 0.5]], "relaxed_in": "r²SCAN+rVV10", "starting_structure": "a calculated one, made by putting other elements into a structure from the Materials Project or the Crystallography Open Database and relaxing it with the learned potential PET-OMat"}, "ground_state": {"method": "r²SCAN+rVV10", "program": "our DFT code", "energy_above_hull_meV_per_atom": 5, "magnetic_order": "ferrimagnetic"}, "run_times": {"this_property": ["Our DFT code, r²SCAN+rVV10 single point with Bader charges (9 atoms, 432 k-points, spin-polarised): 59 s on 16 vCPUs (AMD EPYC)."]}}